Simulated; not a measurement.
{"formula": "Y2Ta4Zn3C3", "space_group": "C2/c", "property": "orbital make-up of the electronic states", "method": {"name": "r²SCAN, with Löwdin's projections of the states", "program": "our DFT code", "known_error": "In our tests on 61 crystals, our DFT code and VASP agreed within 0.05 eV on a centre and 1 point on a share nine times in ten, but another choice of orbitals often changes a share by 10 to 60% of itself, and typically moves a centre by 0.1 eV, or by 0.3 for an early metal's d and 0.7 for a metal's p."}, "notes": ["Our DFT code projects the states on free atoms' orbitals, made orthogonal by Löwdin's method, and our own script averages over energy, so counts and shares are approximate.", "A shell's centre is the mean energy of the middle 80% of its filled states, over all its element's atoms, and its marks are the means around their 10% and 90% points. Its count includes its share of the bonds, so a formally empty shell has one too.", "In our tests against measurement (in arXiv:1505.05245 and arXiv:2007.11150), r²SCAN put the d states of Zn and Cd 1.6 to 3.2 eV too high.", "Energies are from the Fermi level, and states are counted down to −17 eV. A shell may have gaps between its marks, so its centre is a mean and needn't be a level. Weight in a distant band can pull a mark far out, and the centre too.", "Densities of states are of both spins, and are converged to about 5%, except beside narrow peaks and in dips. Those at the Fermi level are averaged over about 0.1 eV, so beside a steep edge they take in its tail.", "The rest of the states lies in shells that aren't named, such as most elements' outer s, or in no orbital, as between the atoms. Most metals' empty p shells aren't projected on, so their neighbours' counts and shares take in part of that weight.", "The d shell of Y is wide enough to take in part of the neighbours' states, so its weight in the filled states and at the Fermi level can be too high.", "These states are calculated without spin–orbit coupling, which would split Ta 5d."], "structure": {"cell": {"a": 9.674, "b": 5.59, "c": 14.206, "beta": 103.45}, "sites": [["Y", "8f", 0.0405, 0.0809, 0.8825], ["Ta", "8f", 0.11, 0.4053, 0.0807], ["Ta", "8f", 0.2281, 0.421, 0.4193], ["Zn", "4e", 0, 0.4263, 0.25], ["Zn", "8f", 0.2451, 0.1593, 0.2516], ["C", "4c", 0.25, 0.25, 0], ["C", "8f", 0.0866, 0.2598, 0.5001]], "relaxed_in": "r²SCAN", "starting_structure": "a calculated one from the Open Quantum Materials Database"}, "values": {"filled_shells": {"Y 4d": {"electrons_per_atom": 2.3, "centre_eV": -2.63, "lower_mark_eV": null, "upper_mark_eV": -0.4}, "Ta 5d": {"electrons_per_atom": 4.0, "centre_eV": -2.97, "lower_mark_eV": null, "upper_mark_eV": -0.6}, "Zn 3d": {"electrons_per_atom": 9.9, "centre_eV": -7.11, "lower_mark_eV": -7.4, "upper_mark_eV": -6.8}, "C 2p": {"electrons_per_atom": 3.3, "centre_eV": -4.1, "lower_mark_eV": -5.7, "upper_mark_eV": -2.4}}, "states_at_the_fermi_level_per_eV_per_atom": 0.39, "mean_states_per_eV_per_atom_in_ranges_from_the_fermi_level": {"−1.5 to 0 eV": 0.5, "−0.3 to 0 eV": 0.37, "0 to 0.3 eV": 0.38, "0 to 1.5 eV": 0.39}, "shares_at_the_fermi_level_percent": {"Ta 5d": 55, "Y 4d": 20, "C 2p": 8, "Zn 3d": 1, "the rest": 17}, "states_at_the_fermi_level_per_eV_per_atom_of_its_element": {"Y 4d": 0.46, "Ta 5d": 0.65, "Zn 3d": 0.016, "C 2p": 0.12}}, "ground_state": {"method": "r²SCAN", "program": "our DFT code", "energy_above_hull_meV_per_atom": 36, "magnetic_order": "none"}, "notes_on_the_results": {"notes": ["Part of Y 4d lies far down, among the s bands, which pull its lower mark down to −7.8 eV, so that isn't given as a value.", "Part of Ta 5d lies far down, among the s bands, which pull its lower mark down to −7.7 eV, so that isn't given as a value.", "Within 1.5 eV of the Fermi level the density of states, per eV and atom and averaged over about 0.1 eV, is highest (0.76) at the lower end of that range. Within 1.5 eV of the Fermi level it is lowest (0.34) at +1.00 eV."]}, "run_times": {"this_property": ["Our DFT code, r²SCAN single point with density of states (24 atoms, 8×8×8 k-mesh, 14×14×14 k-mesh for the density of states): 5.7 min on 16 vCPUs (AMD EPYC)."]}}